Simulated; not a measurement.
{"formula": "KTl3Cr2O8", "space_group": "P-3m1", "property": "orbital make-up of the electronic states", "method": {"name": "r²SCAN, with Löwdin's projections of the states", "program": "our DFT code", "known_error": "In our tests on 61 crystals, our DFT code and VASP agreed within 0.05 eV on a centre and 1 point on a share nine times in ten, but another choice of orbitals often changes a share by 10 to 60% of itself, and typically moves a centre by 0.1 eV, or by 0.3 for an early metal's d and 0.7 for a metal's p."}, "notes": ["Our DFT code projects the states on free atoms' orbitals, made orthogonal by Löwdin's method, and our own script averages over energy, so counts and shares are approximate.", "A shell's centre is the mean energy of the middle 80% of its filled states, over all its element's atoms, and its marks are the means around their 10% and 90% points. Its count includes its share of the bonds, so a formally empty shell has one too.", "What a shell has below the lowest energy that is counted, as in the 2s bands of N, O and F, is left out, so its count can be short.", "Energies are from the valence-band top, and states are counted down to −12 eV, or −17 for K 3p and Tl 6s. A shell may have gaps between its marks, so its centre is a mean and needn't be a level. Weight in a distant band can pull a mark far out, and the centre too.", "The shares of the highest filled and the lowest empty state are means over any states that are degenerate with them. Those within 0.3 eV can differ, since a flatter band nearby can outweigh that state.", "The rest of the states lies in shells that aren't named, such as most elements' outer s, or in no orbital, as between the atoms. Most metals' empty p shells aren't projected on, so their neighbours' counts and shares take in part of that weight.", "These states are calculated without spin–orbit coupling, which would split Tl 6p.", "The remaining notes are on the crystal's structure and ground state.", "In a chromate or an alkali metal's vanadate, the gap in r²SCAN can be too wide, as four were by 15 to 23% in our tests.", "With spin–orbit coupling a gap in r²SCAN is usually too narrow, so it needn't be nearer the real one than the gap without."], "structure": {"cell": {"a": 5.956, "c": 8.094}, "sites": [["K", "1a", 0, 0, 0], ["Tl", "1b", 0, 0, 0.5], ["Tl", "2d", "1/3", "2/3", 0.1909], ["Cr", "2d", "1/3", "2/3", 0.695], ["O", "2d", "1/3", "2/3", 0.4926], ["O", "6i", 0.1832, 0.8168, 0.7639]], "relaxed_in": "r²SCAN", "starting_structure": "a calculated one from the Alexandria database"}, "values": {"filled_shells": {"K 3p": {"electrons_per_atom": 5.9, "centre_eV": -11.37, "lower_mark_eV": -11.4, "upper_mark_eV": -11.3}, "Tl 6s": {"electrons_per_atom": 1.8, "centre_eV": -2.49, "lower_mark_eV": -5.0, "upper_mark_eV": -0.4}, "Tl 6p": {"electrons_per_atom": 0.5, "centre_eV": -2.69, "lower_mark_eV": -4.6, "upper_mark_eV": -0.8}, "Cr 3d": {"electrons_per_atom": 3.9, "centre_eV": -3.75, "lower_mark_eV": -4.7, "upper_mark_eV": -2.4}, "O 2p": {"electrons_per_atom": 4.7, "centre_eV": -2.17, "lower_mark_eV": -4.2, "upper_mark_eV": -0.6}}, "shares_within_0.3_eV_of_the_valence_band_top_percent": {"O 2p": 63, "Tl 6s": 29, "Cr 3d": 4, "Tl 6p": 2, "the rest": 3}, "shares_within_0.3_eV_of_the_conduction_band_bottom_percent": {"Cr 3d": 53, "O 2p": 28, "Tl 6p": 16, "the rest": 3}, "shares_of_the_highest_filled_state_percent": {"O 2p": 52, "Tl 6s": 45, "Tl 6p": 1, "Cr 3d": 1, "the rest": 2}, "shares_of_the_lowest_empty_state_percent": {"Cr 3d": 54, "O 2p": 23, "Tl 6p": 22, "the rest": 2}}, "ground_state": {"method": "r²SCAN", "program": "our DFT code", "energy_above_hull_meV_per_atom": 3, "magnetic_order": "none"}, "notes_on_the_results": {"notes": ["The highest energy at which K 3p holds most of the states is −11.24 eV, and the next band begins 1.75 eV above that."]}, "run_times": {"this_property": ["Our DFT code, r²SCAN single point with density of states (14 atoms, 75 k-points, 847-point k-mesh for the density of states): 19 s on 16 vCPUs (Intel Xeon)."]}}